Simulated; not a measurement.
{"formula": "Mg2Rh6C", "space_group": "Fm-3m", "property": "plasma frequency and Fermi velocity", "method": {"name": "r²SCAN", "program": "The DFT code and BoltzTraP2 26.3.1", "known_error": "In our tests on 28 metals, its plasma frequencies missed the measured ones by 13% in the median and were mostly too high, most of all in the magnets Fe and FeSn, at 1.7 and 2.6 times the measured."}, "notes": ["BoltzTraP2 interpolated the bands from 969 irreducible k-points. The sums over the Fermi surface are at 300 K, without spin–orbit coupling. The plasma frequency is Drude's, unscreened. All electrons are taken to have one mean free path λ, which isn't calculated. Correlations that make electrons heavier are left out."], "values": {"plasma_frequency_eV": 4.69, "rms_fermi_velocity_1e5_m_per_s": 4.42, "resistivity_times_mean_free_path_1e-16_ohm_m2": 10.3}, "structure": {"cell": {"a": 7.86}, "sites": [["Mg", "8c", 0.25, 0.25, 0.25], ["Rh", "24e", 0.2567, 0, 0], ["C", "4a", 0, 0, 0]], "relaxed_in": "r²SCAN", "starting_structure": "a calculated one from the Alexandria database"}, "ground_state": {"method": "r²SCAN", "program": "dft", "energy_above_hull_meV_per_atom": 0, "magnetic_order": "none"}, "notes_on_the_results": {"notes": ["On their own k-mesh, these sums have 0.58 states per eV and atom at the Fermi level."]}, "run_times": {"this_property": ["r²SCAN single point with band energies, 3 runs (9 atoms, 7×7×7 k-mesh): from 11 s (bands at 35 k-points) to 19 s (bands at 165 k-points) on 4 vCPUs (AMD EPYC), summing to 44 s.", "r²SCAN single point with band energies, 6 runs (9 atoms, 7×7×7 k-mesh): from 8 s (bands at 320 k-points) to 17 s (bands at 969 k-points) on 16 vCPUs (AMD EPYC), summing to 70 s.", "BoltzTraP2, band interpolation and Boltzmann transport, 5 runs (9 atoms, 9 bands): from 7 s (35 irreducible k-points) to 20 s (969 irreducible k-points) on 4 vCPUs (Intel Xeon), summing to 51 s.", "Together these used 25 vCPU-minutes."]}}